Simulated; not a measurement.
{"material": "amorphous Lu₀.₇Si₀.₃O₁.₆₅ on GaN", "family": "amorphous insulators on GaN and silicon carbide", "design": {"channel": "GaN", "host": "Lu", "guest": "Si", "share": 0.3, "nitrogen": 0}, "what": "one periodic stack of amorphous Lu₀.₇Si₀.₃O₁.₆₅ and GaN(0001), with two interfaces", "formula": "Ga120Lu28H18N120O75Si12", "method": "Quenched from the melt with the learned potential PET-MAD, and partly relaxed in r²SCAN with the channel's inner planes held. The barriers use this stack's line-up, HSE06 edges for the channel, and dielectric-dependent PBE0 edges for the vibrating glass. The channel is two mirrored halves, whose backs are capped with hydrogen and face each other across a gap.", "check_against_measurements": {"summary": "Barriers for holes were compared with 18 photoemission values from three groups, mostly of simple oxides on GaN. A change of insulator within one group's values was 0.63 eV off, against 1.03 eV for predicting no change, but among the metal oxides alone it was hardly better than predicting no change. Barriers for electrons failed the same check (1.6 eV off, no better than no change), and oxynitrides, the interface's own dipole and the other properties are unchecked.", "properties": {"barrier for holes": {"bar": "missed, with an error in a change of 0.63 eV, where 0.5 was allowed and predicting no change gives 1.03", "least_change_taken_as_resolved": "0.65 eV"}}, "failed": {"barrier for electrons": "an error in a change of 1.63 eV, against a bar of 0.50 and 1.60 for predicting no change"}}, "known_limit": "Against 12 measured cases on GaN and SiC, ten of this method's conduction edges were within about 0.8 eV, as often high as low. MgO's was about 3 eV too low, and that of an oxide of Al and Ti 1.5 eV too high. So a change in the barrier for electrons between insulators was no better than predicting none.", "caveats": ["By our own rule, a cell is partly crystallised if its cations' strongest Bragg peak is over half a perfect crystal's. Glassy ones have 0.15 to 0.4 of it, and some lie between.", "The hybrid's gaps of these glasses can miss those of real films by about 2 eV either way. Silica's is 9.9 eV against a measured 8.9 (Afanas'ev and Stesmans, 2000), and MgO's barriers on GaN are 2.3 eV for holes and 0.1 for electrons, against a measured 1.2 and 2.8 (Supardan and colleagues, 2019)."], "quench_ps": 13.8, "partly_crystallised": false, "strongest_bragg_peak_of_the_cations": 0.328, "barriers_ev": {"electrons": 3.218, "holes": 0.224}, "r2scan_gap_at_one_k_point_ev": 1.158, "largest_force_left_ev_angstrom": 0.115, "structure_from_learned_potential": {"lattice_angstrom": [[9.567, 5.524, 0.0], [-9.567, 5.524, 0.0], [0.0, 0.0, 44.906]], "sites_fractional": [["Ga", 0.9981, 0.502, 0.6228], ["Ga", 0.1639, 0.8354, 0.6248], ["Ga", 0.9976, 0.0006, 0.6247], ["Ga", 0.1642, 0.3367, 0.6256], ["Ga", 0.3357, 0.6732, 0.6241], ["Ga", 0.3313, 0.1698, 0.6226], ["Ga", 0.4968, 0.5022, 0.6273], ["Ga", 0.6652, 0.8346, 0.6286], ["Ga", 0.497, 0.0029, 0.6199], ["Ga", 0.6654, 0.3357, 0.6201], ["Ga", 0.8307, 0.6662, 0.6253], ["Ga", 0.83, 0.1708, 0.6236], ["N", 0.1651, 0.6695, 0.6108], ["N", 0.3279, 0.0016, 0.6087], ["N", 0.1641, 0.1697, 0.6108], ["N", 0.3317, 0.5022, 0.6113], ["N", 0.5031, 0.8372, 0.6101], ["N", 0.4975, 0.3367, 0.6102], ["N", 0.6631, 0.6684, 0.612], ["N", 0.8294, 0.0022, 0.6117], ["N", 0.6658, 0.1682, 0.6086], ["N", 0.834, 0.5039, 0.6088], ["N", 0.9975, 0.834, 0.6108], ["N", 0.9985, 0.3345, 0.6099], ["Ga", 0.1668, 0.6674, 0.5669], ["Ga", 0.3318, 0.9998, 0.5658], ["Ga", 0.1657, 0.167, 0.567], ["Ga", 0.3335, 0.4999, 0.5675], ["Ga", 0.5014, 0.833, 0.5667], ["Ga", 0.4991, 0.3344, 0.5665], ["Ga", 0.6659, 0.667, 0.568], ["Ga", 0.8319, 0.9994, 0.5676], ["Ga", 0.6674, 0.1668, 0.5655], ["Ga", 0.8343, 0.5017, 0.566], ["Ga", 0.9996, 0.8332, 0.5672], ["Ga", 0.0002, 0.3333, 0.5666], ["N", 0.0, 0.5, 0.5527], ["N", 0.1667, 0.8333, 0.5527], ["N", 0.0, 0.0, 0.5527], ["N", 0.1667, 0.3333, 0.5527], ["N", 0.3333, 0.6667, 0.5527], ["N", 0.3333, 0.1667, 0.5527], ["N", 0.5, 0.5, 0.5527], ["N", 0.6667, 0.8333, 0.5527], ["N", 0.5, 0.0, 0.5527], ["N", 0.6667, 0.3333, 0.5527], ["N", 0.8333, 0.6667, 0.5527], ["N", 0.8333, 0.1667, 0.5527], ["Ga", 0.0, 0.5, 0.5091], ["Ga", 0.1667, 0.8333, 0.5091], ["Ga", 0.0, 0.0, 0.5091], ["Ga", 0.1667, 0.3333, 0.5091], ["Ga", 0.3333, 0.6667, 0.5091], ["Ga", 0.3333, 0.1667, 0.5091], ["Ga", 0.5, 0.5, 0.5091], ["Ga", 0.6667, 0.8333, 0.5091], ["Ga", 0.5, 0.0, 0.5091], ["Ga", 0.6667, 0.3333, 0.5091], ["Ga", 0.8333, 0.6667, 0.5091], ["Ga", 0.8333, 0.1667, 0.5091], ["N", 0.1667, 0.6667, 0.4949], ["N", 0.3333, 1.0, 0.4949], ["N", 0.1667, 0.1667, 0.4949], ["N", 0.3333, 0.5, 0.4949], ["N", 0.5, 0.8333, 0.4949], ["N", 0.5, 0.3333, 0.4949], ["N", 0.6667, 0.6667, 0.4949], ["N", 0.8333, 1.0, 0.4949], ["N", 0.6667, 0.1667, 0.4949], ["N", 0.8333, 0.5, 0.4949], ["N", 0.0, 0.8333, 0.4949], ["N", 1.0, 0.3333, 0.4949], ["Ga", 0.1667, 0.6667, 0.4513], ["Ga", 0.3333, 1.0, 0.4513], ["Ga", 0.1667, 0.1667, 0.4513], ["Ga", 0.3333, 0.5, 0.4513], ["Ga", 0.5, 0.8333, 0.4513], ["Ga", 0.5, 0.3333, 0.4513], ["Ga", 0.6667, 0.6667, 0.4513], ["Ga", 0.8333, 1.0, 0.4513], ["Ga", 0.6667, 0.1667, 0.4513], ["Ga", 0.8333, 0.5, 0.4513], ["Ga", 0.0, 0.8333, 0.4513], ["Ga", 1.0, 0.3333, 0.4513], ["N", 0.0, 0.5, 0.437], ["N", 0.1667, 0.8333, 0.437], ["N", 0.0, 0.0, 0.437], ["N", 0.1667, 0.3333, 0.437], ["N", 0.3333, 0.6667, 0.437], ["N", 0.3333, 0.1667, 0.437], ["N", 0.5, 0.5, 0.437], ["N", 0.6667, 0.8333, 0.437], ["N", 0.5, 0.0, 0.437], ["N", 0.6667, 0.3333, 0.437], ["N", 0.8333, 0.6667, 0.437], ["N", 0.8333, 0.1667, 0.437], ["Ga", 0.0, 0.5, 0.3935], ["Ga", 0.1667, 0.8333, 0.3935], ["Ga", 0.0, 0.0, 0.3935], ["Ga", 0.1667, 0.3333, 0.3935], ["Ga", 0.3333, 0.6667, 0.3935], ["Ga", 0.3333, 0.1667, 0.3935], ["Ga", 0.5, 0.5, 0.3935], ["Ga", 0.6667, 0.8333, 0.3935], ["Ga", 0.5, 0.0, 0.3935], ["Ga", 0.6667, 0.3333, 0.3935], ["Ga", 0.8333, 0.6667, 0.3935], ["Ga", 0.8333, 0.1667, 0.3935], ["N", 0.1667, 0.6667, 0.3792], ["N", 0.3333, 1.0, 0.3792], ["N", 0.1667, 0.1667, 0.3792], ["N", 0.3333, 0.5, 0.3792], ["N", 0.5, 0.8333, 0.3792], ["N", 0.5, 0.3333, 0.3792], ["N", 0.6667, 0.6667, 0.3792], ["N", 0.8333, 1.0, 0.3792], ["N", 0.6667, 0.1667, 0.3792], ["N", 0.8333, 0.5, 0.3792], ["N", 0.0, 0.8333, 0.3792], ["N", 1.0, 0.3333, 0.3792], ["H", 0.3333, 1.0, 0.3565], ["H", 0.1667, 0.1667, 0.3565], ["H", 0.3333, 0.5, 0.3565], ["H", 0.5, 0.8333, 0.3565], ["H", 0.6667, 0.6667, 0.3565], ["H", 0.6667, 0.1667, 0.3565], ["H", 0.8333, 0.5, 0.3565], ["H", 0.0, 0.8333, 0.3565], ["H", 1.0, 0.3333, 0.3565], ["Ga", 0.9993, 0.5003, 0.0014], ["Ga", 0.1632, 0.8305, 0.0029], ["Ga", 0.0035, 0.999, 0.0021], ["Ga", 0.1686, 0.3339, 0.0004], ["Ga", 0.3278, 0.6668, 0.9998], ["Ga", 0.3326, 0.1667, 0.0014], ["Ga", 0.5044, 0.5019, 0.0006], ["Ga", 0.6652, 0.8353, 0.0023], ["Ga", 0.4968, 0.9997, 0.9993], ["Ga", 0.6628, 0.3287, 0.0006], ["Ga", 0.8312, 0.6673, 0.0036], ["Ga", 0.8411, 0.1699, 0.9992], ["N", 0.1634, 0.6653, 0.016], ["N", 0.3302, 0.9977, 0.0146], ["N", 0.1678, 0.1675, 0.0152], ["N", 0.3361, 0.5028, 0.013], ["N", 0.4965, 0.8337, 0.0136], ["N", 0.5003, 0.3341, 0.0149], ["N", 0.667, 0.6698, 0.0161], ["N", 0.8355, 0.0013, 0.0137], ["N", 0.6694, 0.1637, 0.0135], ["N", 0.8291, 0.4976, 0.0136], ["N", 0.998, 0.8301, 0.0165], ["N", 0.003, 0.3364, 0.0148], ["Ga", 0.1665, 0.6663, 0.0588], ["Ga", 0.3334, 0.9999, 0.0582], ["Ga", 0.1673, 0.1672, 0.0584], ["Ga", 0.3338, 0.5005, 0.0574], ["Ga", 0.4989, 0.8335, 0.0577], ["Ga", 0.5003, 0.3337, 0.0582], ["Ga", 0.6663, 0.6668, 0.059], ["Ga", 0.8339, 0.0008, 0.0579], ["Ga", 0.6673, 0.1659, 0.0575], ["Ga", 0.8327, 0.4991, 0.0581], ["Ga", 0.0001, 0.8331, 0.0593], ["Ga", 0.0005, 0.3335, 0.0581], ["N", 0.0, 0.5, 0.0721], ["N", 0.1667, 0.8333, 0.0721], ["N", 0.0, 0.0, 0.0721], ["N", 0.1667, 0.3333, 0.0721], ["N", 0.3333, 0.6667, 0.0721], ["N", 0.3333, 0.1667, 0.0721], ["N", 0.5, 0.5, 0.0721], ["N", 0.6667, 0.8333, 0.0721], ["N", 0.5, 0.0, 0.0721], ["N", 0.6667, 0.3333, 0.0721], ["N", 0.8333, 0.6667, 0.0721], ["N", 0.8333, 0.1667, 0.0721], ["Ga", 0.0, 0.5, 0.1157], ["Ga", 0.1667, 0.8333, 0.1157], ["Ga", 0.0, 0.0, 0.1157], ["Ga", 0.1667, 0.3333, 0.1157], ["Ga", 0.3333, 0.6667, 0.1157], ["Ga", 0.3333, 0.1667, 0.1157], ["Ga", 0.5, 0.5, 0.1157], ["Ga", 0.6667, 0.8333, 0.1157], ["Ga", 0.5, 0.0, 0.1157], ["Ga", 0.6667, 0.3333, 0.1157], ["Ga", 0.8333, 0.6667, 0.1157], ["Ga", 0.8333, 0.1667, 0.1157], ["N", 0.1667, 0.6667, 0.1299], ["N", 0.3333, 1.0, 0.1299], ["N", 0.1667, 0.1667, 0.1299], ["N", 0.3333, 0.5, 0.1299], ["N", 0.5, 0.8333, 0.1299], ["N", 0.5, 0.3333, 0.1299], ["N", 0.6667, 0.6667, 0.1299], ["N", 0.8333, 1.0, 0.1299], ["N", 0.6667, 0.1667, 0.1299], ["N", 0.8333, 0.5, 0.1299], ["N", 0.0, 0.8333, 0.1299], ["N", 1.0, 0.3333, 0.1299], ["Ga", 0.1667, 0.6667, 0.1735], ["Ga", 0.3333, 1.0, 0.1735], ["Ga", 0.1667, 0.1667, 0.1735], ["Ga", 0.3333, 0.5, 0.1735], ["Ga", 0.5, 0.8333, 0.1735], ["Ga", 0.5, 0.3333, 0.1735], ["Ga", 0.6667, 0.6667, 0.1735], ["Ga", 0.8333, 1.0, 0.1735], ["Ga", 0.6667, 0.1667, 0.1735], ["Ga", 0.8333, 0.5, 0.1735], ["Ga", 0.0, 0.8333, 0.1735], ["Ga", 1.0, 0.3333, 0.1735], ["N", 0.0, 0.5, 0.1878], ["N", 0.1667, 0.8333, 0.1878], ["N", 0.0, 0.0, 0.1878], ["N", 0.1667, 0.3333, 0.1878], ["N", 0.3333, 0.6667, 0.1878], ["N", 0.3333, 0.1667, 0.1878], ["N", 0.5, 0.5, 0.1878], ["N", 0.6667, 0.8333, 0.1878], ["N", 0.5, 0.0, 0.1878], ["N", 0.6667, 0.3333, 0.1878], ["N", 0.8333, 0.6667, 0.1878], ["N", 0.8333, 0.1667, 0.1878], ["Ga", 0.0, 0.5, 0.2313], ["Ga", 0.1667, 0.8333, 0.2313], ["Ga", 0.0, 0.0, 0.2313], ["Ga", 0.1667, 0.3333, 0.2313], ["Ga", 0.3333, 0.6667, 0.2313], ["Ga", 0.3333, 0.1667, 0.2313], ["Ga", 0.5, 0.5, 0.2313], ["Ga", 0.6667, 0.8333, 0.2313], ["Ga", 0.5, 0.0, 0.2313], ["Ga", 0.6667, 0.3333, 0.2313], ["Ga", 0.8333, 0.6667, 0.2313], ["Ga", 0.8333, 0.1667, 0.2313], ["N", 0.1667, 0.6667, 0.2456], ["N", 0.3333, 1.0, 0.2456], ["N", 0.1667, 0.1667, 0.2456], ["N", 0.3333, 0.5, 0.2456], ["N", 0.5, 0.8333, 0.2456], ["N", 0.5, 0.3333, 0.2456], ["N", 0.6667, 0.6667, 0.2456], ["N", 0.8333, 1.0, 0.2456], ["N", 0.6667, 0.1667, 0.2456], ["N", 0.8333, 0.5, 0.2456], ["N", 0.0, 0.8333, 0.2456], ["N", 1.0, 0.3333, 0.2456], ["H", 0.3333, 1.0, 0.2683], ["H", 0.1667, 0.1667, 0.2683], ["H", 0.3333, 0.5, 0.2683], ["H", 0.5, 0.8333, 0.2683], ["H", 0.6667, 0.6667, 0.2683], ["H", 0.6667, 0.1667, 0.2683], ["H", 0.8333, 0.5, 0.2683], ["H", 0.0, 0.8333, 0.2683], ["H", 1.0, 0.3333, 0.2683], ["O", 0.4948, 0.3527, 0.7238], ["O", 0.6777, 0.113, 0.9183], ["Lu", 0.3126, 0.3081, 0.6971], ["O", 0.542, 0.0337, 0.8667], ["Si", 0.9978, 0.834, 0.9462], ["O", 0.4758, 0.0177, 0.6608], ["O", 0.027, 0.4991, 0.8525], ["Lu", 0.8958, 0.4864, 0.7545], ["O", 0.9834, 0.4789, 0.6648], ["O", 0.2418, 0.1039, 0.8801], ["Si", 0.6734, 0.681, 0.9478], ["O", 0.8108, 0.8114, 0.802], ["O", 0.5491, 0.3943, 0.8605], ["O", 0.6925, 0.3411, 0.6606], ["Lu", 0.1783, 0.8262, 0.731], ["O", 0.3259, 0.1401, 0.7604], ["O", 0.0551, 0.1454, 0.9168], ["O", 0.2215, 0.7916, 0.7749], ["O", 0.7949, 0.2732, 0.8746], ["Lu", 0.2627, 0.6196, 0.7641], ["Lu", 0.5885, 0.6996, 0.7978], ["O", 0.9971, 0.8281, 0.9118], ["O", 0.3377, 0.4252, 0.9031], ["O", 0.4806, 0.0148, 0.9583], ["Lu", 0.3076, 0.0035, 0.7961], ["O", 0.1811, 0.3702, 0.852], ["Lu", 0.0455, 0.3431, 0.8165], ["O", 0.6538, 0.8115, 0.9608], ["O", 0.2701, 0.8803, 0.841], ["Lu", 0.1632, 0.1762, 0.843], ["O", 0.7939, 0.4721, 0.8365], ["Si", 0.7265, 0.979, 0.7433], ["O", 0.8306, 0.2078, 0.667], ["O", 0.8512, 0.5005, 0.8967], ["Lu", 0.6859, 0.1307, 0.7988], ["O", 0.288, 0.6821, 0.9605], ["Lu", 0.2734, 0.2265, 0.9205], ["O", 0.9819, 0.7476, 0.834], ["O", 0.3448, 0.6981, 0.6642], ["Lu", 0.4407, 0.8141, 0.8448], ["O", 0.1519, 0.3344, 0.6671], ["O", 0.4214, 0.7135, 0.889], ["O", 0.5777, 0.4677, 0.8034], ["Lu", 0.7957, 0.9453, 0.8387], ["O", 0.0375, 0.9759, 0.9632], ["Lu", 0.0918, 0.8808, 0.8705], ["O", 0.6402, 0.037, 0.7242], ["O", 0.8634, 0.1599, 0.8284], ["Si", 0.9432, 0.788, 0.8015], ["O", 0.4916, 0.035, 0.7765], ["Si", 0.1432, 0.657, 0.945], ["Si", 0.8307, 0.3528, 0.6765], ["Lu", 0.0319, 0.0538, 0.7573], ["O", 0.0772, 0.9374, 0.7914], ["O", 0.1925, 0.869, 0.6662], ["O", 0.6622, 0.8436, 0.67], ["Si", 0.3351, 0.0123, 0.6749], ["O", 0.0282, 0.3652, 0.9169], ["O", 0.365, 0.0005, 0.7098], ["Lu", 0.8645, 0.8188, 0.6962], ["O", 0.1121, 0.7861, 0.9603], ["O", 0.4198, 0.5481, 0.7705], ["Lu", 0.5235, 0.5619, 0.8797], ["O", 0.331, 0.1521, 0.6651], ["O", 0.7269, 0.9776, 0.8818], ["O", 0.5906, 0.2349, 0.8249], ["O", 0.1457, 0.2431, 0.7937], ["O", 0.8255, 0.6537, 0.6657], ["Lu", 0.3666, 0.3258, 0.7818], ["Lu", 0.8284, 0.3457, 0.9276], ["O", 0.0017, 0.5202, 0.9599], ["Si", 0.8682, 0.4451, 0.865], ["O", 0.9831, 0.9989, 0.6652], ["O", 0.3672, 0.1775, 0.9611], ["O", 0.8274, 0.0804, 0.7694], ["O", 0.3353, 0.1851, 0.8221], ["O", 0.1246, 0.1857, 0.7213], ["Lu", 0.2003, 0.5068, 0.8881], ["O", 0.6588, 0.704, 0.9132], ["Lu", 0.4435, 0.1599, 0.8631], ["O", 0.722, 0.2984, 0.7678], ["Lu", 0.6587, 0.4792, 0.6917], ["O", 0.6072, 0.9088, 0.8138], ["O", 0.3019, 0.6535, 0.8146], ["Lu", 0.9735, 0.1496, 0.6893], ["O", 0.1537, 0.6628, 0.9102], ["Si", 0.6947, 0.1076, 0.8825], ["O", 0.5619, 0.5321, 0.9612], ["O", 0.4863, 0.4735, 0.6681], ["Lu", 0.1936, 0.5488, 0.6919], ["Lu", 0.1115, 0.6691, 0.8155], ["O", 0.9286, 0.6593, 0.7813], ["O", 0.9928, 0.9819, 0.8518], ["Lu", 0.5051, 0.6234, 0.7274], ["Si", 0.0311, 0.2461, 0.938], ["O", 0.7049, 0.6463, 0.7201], ["O", 0.379, 0.7338, 0.723], ["O", 0.0512, 0.4863, 0.7841], ["O", 0.0259, 0.88, 0.7285], ["Si", 0.6264, 0.3964, 0.8286], ["O", 0.5841, 0.705, 0.8449], ["O", 0.291, 0.4687, 0.7186], ["O", 0.6484, 0.2953, 0.9593], ["O", 0.8017, 0.3844, 0.71], ["Lu", 0.535, 0.173, 0.741], ["Lu", 0.5774, 0.865, 0.918], ["O", 0.17, 0.3132, 0.96], ["O", 0.6261, 0.8173, 0.7538], ["O", 0.8481, 0.9836, 0.7211], ["O", 0.4747, 0.1931, 0.912], ["Si", 0.4984, 0.1633, 0.9457], ["Lu", 0.5098, 0.8821, 0.6904], ["O", 0.8901, 0.1984, 0.959], ["O", 0.0949, 0.6032, 0.7272], ["O", 0.8341, 0.7111, 0.9596]]}, "structure_after_r2scan": {"lattice_angstrom": [[9.567, 5.524, 0.0], [-9.567, 5.524, 0.0], [0.0, 0.0, 44.906]], "sites_fractional": [["Ga", 0.9995, 0.5002, 0.6229], ["Ga", 0.1638, 0.8325, 0.6244], ["Ga", 0.9984, 0.9982, 0.6247], ["Ga", 0.1652, 0.3341, 0.6259], ["Ga", 0.3357, 0.6703, 0.6241], ["Ga", 0.3319, 0.1664, 0.6231], ["Ga", 0.4976, 0.4985, 0.6275], ["Ga", 0.6657, 0.8319, 0.6284], ["Ga", 0.4973, 0.0005, 0.6205], ["Ga", 0.6669, 0.3336, 0.62], ["Ga", 0.8317, 0.6643, 0.6251], ["Ga", 0.8314, 0.1682, 0.6236], ["N", 0.1657, 0.6672, 0.6104], ["N", 0.329, 0.9993, 0.6086], ["N", 0.1654, 0.1676, 0.6108], ["N", 0.3326, 0.4998, 0.6113], ["N", 0.5033, 0.8354, 0.6101], ["N", 0.4983, 0.3331, 0.6101], ["N", 0.6634, 0.6657, 0.6117], ["N", 0.8304, 0.0002, 0.6114], ["N", 0.6663, 0.1652, 0.6087], ["N", 0.8353, 0.502, 0.6086], ["N", 0.9982, 0.8322, 0.6104], ["N", 0.9995, 0.3325, 0.6099], ["Ga", 0.1668, 0.6671, 0.567], ["Ga", 0.3321, 0.9998, 0.566], ["Ga", 0.166, 0.167, 0.5673], ["Ga", 0.3336, 0.4996, 0.5678], ["Ga", 0.5014, 0.8329, 0.567], ["Ga", 0.4991, 0.334, 0.5668], ["Ga", 0.6658, 0.6667, 0.5682], ["Ga", 0.832, 0.9992, 0.5677], ["Ga", 0.6673, 0.1663, 0.5658], ["Ga", 0.8346, 0.5017, 0.5661], ["Ga", 0.9996, 0.833, 0.5672], ["Ga", 0.0005, 0.3331, 0.5668], ["N", 0.0, 0.5, 0.5527], ["N", 0.1667, 0.8333, 0.5527], ["N", 0.0, 0.0, 0.5527], ["N", 0.1667, 0.3333, 0.5527], ["N", 0.3333, 0.6667, 0.5527], ["N", 0.3333, 0.1667, 0.5527], ["N", 0.5, 0.5, 0.5527], ["N", 0.6667, 0.8333, 0.5527], ["N", 0.5, 0.0, 0.5527], ["N", 0.6667, 0.3333, 0.5527], ["N", 0.8333, 0.6667, 0.5527], ["N", 0.8333, 0.1667, 0.5527], ["Ga", 0.0, 0.5, 0.5091], ["Ga", 0.1667, 0.8333, 0.5091], ["Ga", 0.0, 0.0, 0.5091], ["Ga", 0.1667, 0.3333, 0.5091], ["Ga", 0.3333, 0.6667, 0.5091], ["Ga", 0.3333, 0.1667, 0.5091], ["Ga", 0.5, 0.5, 0.5091], ["Ga", 0.6667, 0.8333, 0.5091], ["Ga", 0.5, 0.0, 0.5091], ["Ga", 0.6667, 0.3333, 0.5091], ["Ga", 0.8333, 0.6667, 0.5091], ["Ga", 0.8333, 0.1667, 0.5091], ["N", 0.1667, 0.6667, 0.4949], ["N", 0.3333, 1.0, 0.4949], ["N", 0.1667, 0.1667, 0.4949], ["N", 0.3333, 0.5, 0.4949], ["N", 0.5, 0.8333, 0.4949], ["N", 0.5, 0.3333, 0.4949], ["N", 0.6667, 0.6667, 0.4949], ["N", 0.8333, 1.0, 0.4949], ["N", 0.6667, 0.1667, 0.4949], ["N", 0.8333, 0.5, 0.4949], ["N", 0.0, 0.8333, 0.4949], ["N", 1.0, 0.3333, 0.4949], ["Ga", 0.1667, 0.6667, 0.4513], ["Ga", 0.3333, 1.0, 0.4513], ["Ga", 0.1667, 0.1667, 0.4513], ["Ga", 0.3333, 0.5, 0.4513], ["Ga", 0.5, 0.8333, 0.4513], ["Ga", 0.5, 0.3333, 0.4513], ["Ga", 0.6667, 0.6667, 0.4513], ["Ga", 0.8333, 1.0, 0.4513], ["Ga", 0.6667, 0.1667, 0.4513], ["Ga", 0.8333, 0.5, 0.4513], ["Ga", 0.0, 0.8333, 0.4513], ["Ga", 1.0, 0.3333, 0.4513], ["N", 0.0, 0.5, 0.437], ["N", 0.1667, 0.8333, 0.437], ["N", 0.0, 0.0, 0.437], ["N", 0.1667, 0.3333, 0.437], ["N", 0.3333, 0.6667, 0.437], ["N", 0.3333, 0.1667, 0.437], ["N", 0.5, 0.5, 0.437], ["N", 0.6667, 0.8333, 0.437], ["N", 0.5, 0.0, 0.437], ["N", 0.6667, 0.3333, 0.437], ["N", 0.8333, 0.6667, 0.437], ["N", 0.8333, 0.1667, 0.437], ["Ga", 0.0, 0.5, 0.3935], ["Ga", 0.1667, 0.8333, 0.3935], ["Ga", 0.0, 0.0, 0.3935], ["Ga", 0.1667, 0.3333, 0.3935], ["Ga", 0.3333, 0.6667, 0.3935], ["Ga", 0.3333, 0.1667, 0.3935], ["Ga", 0.5, 0.5, 0.3935], ["Ga", 0.6667, 0.8333, 0.3935], ["Ga", 0.5, 0.0, 0.3935], ["Ga", 0.6667, 0.3333, 0.3935], ["Ga", 0.8333, 0.6667, 0.3935], ["Ga", 0.8333, 0.1667, 0.3935], ["N", 0.1667, 0.6667, 0.3792], ["N", 0.3333, 1.0, 0.3792], ["N", 0.1667, 0.1667, 0.3792], ["N", 0.3333, 0.5, 0.3792], ["N", 0.5, 0.8333, 0.3792], ["N", 0.5, 0.3333, 0.3792], ["N", 0.6667, 0.6667, 0.3792], ["N", 0.8333, 1.0, 0.3792], ["N", 0.6667, 0.1667, 0.3792], ["N", 0.8333, 0.5, 0.3792], ["N", 0.0, 0.8333, 0.3792], ["N", 1.0, 0.3333, 0.3792], ["H", 0.3333, 1.0, 0.3565], ["H", 0.1667, 0.1667, 0.3565], ["H", 0.3333, 0.5, 0.3565], ["H", 0.5, 0.8333, 0.3565], ["H", 0.6667, 0.6667, 0.3565], ["H", 0.6667, 0.1667, 0.3565], ["H", 0.8333, 0.5, 0.3565], ["H", 0.0, 0.8333, 0.3565], ["H", 1.0, 0.3333, 0.3565], ["Ga", 0.0009, 0.501, 0.001], ["Ga", 0.1647, 0.8308, 0.0024], ["Ga", 0.0051, 0.9995, 0.0015], ["Ga", 0.1703, 0.3343, 0.0001], ["Ga", 0.329, 0.667, 0.9994], ["Ga", 0.3341, 0.1665, 0.001], ["Ga", 0.5056, 0.5015, 0.0005], ["Ga", 0.6663, 0.8349, 0.0021], ["Ga", 0.4989, 0.9996, 0.9991], ["Ga", 0.6643, 0.329, 0.0002], ["Ga", 0.8328, 0.6679, 0.0034], ["Ga", 0.8432, 0.1704, 0.9988], ["N", 0.1648, 0.666, 0.016], ["N", 0.3317, 0.9976, 0.0146], ["N", 0.1694, 0.1675, 0.0151], ["N", 0.3379, 0.5035, 0.0131], ["N", 0.4979, 0.8335, 0.0137], ["N", 0.5018, 0.3339, 0.015], ["N", 0.6686, 0.6699, 0.0162], ["N", 0.8369, 0.0011, 0.0137], ["N", 0.6715, 0.1643, 0.0136], ["N", 0.8305, 0.498, 0.0136], ["N", 0.9998, 0.8305, 0.0164], ["N", 0.0049, 0.3373, 0.0148], ["Ga", 0.1665, 0.6664, 0.0585], ["Ga", 0.3334, 0.9998, 0.0579], ["Ga", 0.1675, 0.1672, 0.0581], ["Ga", 0.3339, 0.5007, 0.0572], ["Ga", 0.499, 0.8335, 0.0575], ["Ga", 0.5004, 0.3336, 0.058], ["Ga", 0.6665, 0.6669, 0.0588], ["Ga", 0.834, 0.0008, 0.0576], ["Ga", 0.6676, 0.1659, 0.0572], ["Ga", 0.8328, 0.4991, 0.0578], ["Ga", 0.0003, 0.8332, 0.059], ["Ga", 0.0007, 0.3337, 0.0578], ["N", 0.0, 0.5, 0.0721], ["N", 0.1667, 0.8333, 0.0721], ["N", 0.0, 0.0, 0.0721], ["N", 0.1667, 0.3333, 0.0721], ["N", 0.3333, 0.6667, 0.0721], ["N", 0.3333, 0.1667, 0.0721], ["N", 0.5, 0.5, 0.0721], ["N", 0.6667, 0.8333, 0.0721], ["N", 0.5, 0.0, 0.0721], ["N", 0.6667, 0.3333, 0.0721], ["N", 0.8333, 0.6667, 0.0721], ["N", 0.8333, 0.1667, 0.0721], ["Ga", 0.0, 0.5, 0.1157], ["Ga", 0.1667, 0.8333, 0.1157], ["Ga", 0.0, 0.0, 0.1157], ["Ga", 0.1667, 0.3333, 0.1157], ["Ga", 0.3333, 0.6667, 0.1157], ["Ga", 0.3333, 0.1667, 0.1157], ["Ga", 0.5, 0.5, 0.1157], ["Ga", 0.6667, 0.8333, 0.1157], ["Ga", 0.5, 0.0, 0.1157], ["Ga", 0.6667, 0.3333, 0.1157], ["Ga", 0.8333, 0.6667, 0.1157], ["Ga", 0.8333, 0.1667, 0.1157], ["N", 0.1667, 0.6667, 0.1299], ["N", 0.3333, 1.0, 0.1299], ["N", 0.1667, 0.1667, 0.1299], ["N", 0.3333, 0.5, 0.1299], ["N", 0.5, 0.8333, 0.1299], ["N", 0.5, 0.3333, 0.1299], ["N", 0.6667, 0.6667, 0.1299], ["N", 0.8333, 1.0, 0.1299], ["N", 0.6667, 0.1667, 0.1299], ["N", 0.8333, 0.5, 0.1299], ["N", 0.0, 0.8333, 0.1299], ["N", 1.0, 0.3333, 0.1299], ["Ga", 0.1667, 0.6667, 0.1735], ["Ga", 0.3333, 1.0, 0.1735], ["Ga", 0.1667, 0.1667, 0.1735], ["Ga", 0.3333, 0.5, 0.1735], ["Ga", 0.5, 0.8333, 0.1735], ["Ga", 0.5, 0.3333, 0.1735], ["Ga", 0.6667, 0.6667, 0.1735], ["Ga", 0.8333, 1.0, 0.1735], ["Ga", 0.6667, 0.1667, 0.1735], ["Ga", 0.8333, 0.5, 0.1735], ["Ga", 0.0, 0.8333, 0.1735], ["Ga", 1.0, 0.3333, 0.1735], ["N", 0.0, 0.5, 0.1878], ["N", 0.1667, 0.8333, 0.1878], ["N", 0.0, 0.0, 0.1878], ["N", 0.1667, 0.3333, 0.1878], ["N", 0.3333, 0.6667, 0.1878], ["N", 0.3333, 0.1667, 0.1878], ["N", 0.5, 0.5, 0.1878], ["N", 0.6667, 0.8333, 0.1878], ["N", 0.5, 0.0, 0.1878], ["N", 0.6667, 0.3333, 0.1878], ["N", 0.8333, 0.6667, 0.1878], ["N", 0.8333, 0.1667, 0.1878], ["Ga", 0.0, 0.5, 0.2313], ["Ga", 0.1667, 0.8333, 0.2313], ["Ga", 0.0, 0.0, 0.2313], ["Ga", 0.1667, 0.3333, 0.2313], ["Ga", 0.3333, 0.6667, 0.2313], ["Ga", 0.3333, 0.1667, 0.2313], ["Ga", 0.5, 0.5, 0.2313], ["Ga", 0.6667, 0.8333, 0.2313], ["Ga", 0.5, 0.0, 0.2313], ["Ga", 0.6667, 0.3333, 0.2313], ["Ga", 0.8333, 0.6667, 0.2313], ["Ga", 0.8333, 0.1667, 0.2313], ["N", 0.1667, 0.6667, 0.2456], ["N", 0.3333, 1.0, 0.2456], ["N", 0.1667, 0.1667, 0.2456], ["N", 0.3333, 0.5, 0.2456], ["N", 0.5, 0.8333, 0.2456], ["N", 0.5, 0.3333, 0.2456], ["N", 0.6667, 0.6667, 0.2456], ["N", 0.8333, 1.0, 0.2456], ["N", 0.6667, 0.1667, 0.2456], ["N", 0.8333, 0.5, 0.2456], ["N", 0.0, 0.8333, 0.2456], ["N", 1.0, 0.3333, 0.2456], ["H", 0.3333, 1.0, 0.2683], ["H", 0.1667, 0.1667, 0.2683], ["H", 0.3333, 0.5, 0.2683], ["H", 0.5, 0.8333, 0.2683], ["H", 0.6667, 0.6667, 0.2683], ["H", 0.6667, 0.1667, 0.2683], ["H", 0.8333, 0.5, 0.2683], ["H", 0.0, 0.8333, 0.2683], ["H", 1.0, 0.3333, 0.2683], ["O", 0.501, 0.3308, 0.7205], ["O", 0.6861, 0.1149, 0.9192], ["Lu", 0.3154, 0.2961, 0.6983], ["O", 0.5542, 0.0265, 0.8683], ["Si", 0.9993, 0.8334, 0.946], ["O", 0.4729, 0.0092, 0.6613], ["O", 0.0296, 0.4964, 0.8533], ["Lu", 0.8947, 0.4728, 0.7548], ["O", 0.989, 0.4755, 0.6646], ["O", 0.2419, 0.095, 0.8817], ["Si", 0.6755, 0.6786, 0.9479], ["O", 0.8133, 0.8024, 0.802], ["O", 0.5486, 0.3826, 0.8619], ["O", 0.7004, 0.3387, 0.6599], ["Lu", 0.1681, 0.8146, 0.7324], ["O", 0.3342, 0.1424, 0.7618], ["O", 0.0603, 0.1459, 0.9168], ["O", 0.2229, 0.7838, 0.7758], ["O", 0.8031, 0.2725, 0.8754], ["Lu", 0.2652, 0.6142, 0.7649], ["Lu", 0.5907, 0.6925, 0.7989], ["O", 0.9945, 0.8231, 0.9119], ["O", 0.3402, 0.421, 0.9026], ["O", 0.4844, 0.0123, 0.9585], ["Lu", 0.306, 0.9969, 0.7967], ["O", 0.1804, 0.3662, 0.8517], ["Lu", 0.0396, 0.3283, 0.8169], ["O", 0.6535, 0.8075, 0.9609], ["O", 0.2882, 0.8975, 0.8434], ["Lu", 0.1642, 0.1705, 0.8458], ["O", 0.7949, 0.4673, 0.8373], ["Si", 0.7246, 0.9721, 0.7436], ["O", 0.8347, 0.2029, 0.6666], ["O", 0.8536, 0.4995, 0.8971], ["Lu", 0.6844, 0.1194, 0.7999], ["O", 0.2884, 0.6803, 0.9604], ["Lu", 0.279, 0.2238, 0.9204], ["O", 0.9911, 0.7436, 0.8333], ["O", 0.3432, 0.6921, 0.664], ["Lu", 0.4419, 0.8117, 0.8449], ["O", 0.1548, 0.3285, 0.6671], ["O", 0.4243, 0.7088, 0.8889], ["O", 0.5774, 0.4586, 0.805], ["Lu", 0.7968, 0.9332, 0.8402], ["O", 0.0398, 0.9757, 0.963], ["Lu", 0.0965, 0.8732, 0.8707], ["O", 0.636, 0.0276, 0.7245], ["O", 0.8595, 0.1477, 0.83], ["Si", 0.9462, 0.78, 0.8009], ["O", 0.4899, 0.0242, 0.7778], ["Si", 0.1447, 0.6569, 0.9447], ["Si", 0.8368, 0.3485, 0.6763], ["Lu", 0.0266, 0.0487, 0.7584], ["O", 0.0784, 0.9273, 0.7895], ["O", 0.1897, 0.8603, 0.6653], ["O", 0.6606, 0.8365, 0.6694], ["Si", 0.3304, 0.0013, 0.6755], ["O", 0.0355, 0.3676, 0.9174], ["O", 0.3549, 0.987, 0.7104], ["Lu", 0.8608, 0.8125, 0.6963], ["O", 0.1146, 0.7866, 0.9601], ["O", 0.4197, 0.5397, 0.7718], ["Lu", 0.5297, 0.5546, 0.8797], ["O", 0.3265, 0.1411, 0.665], ["O", 0.743, 0.9786, 0.8839], ["O", 0.5925, 0.2262, 0.8261], ["O", 0.1389, 0.2288, 0.7949], ["O", 0.8271, 0.6505, 0.6651], ["Lu", 0.3623, 0.3175, 0.7851], ["Lu", 0.833, 0.3449, 0.9275], ["O", 0.0032, 0.5206, 0.9598], ["Si", 0.871, 0.4425, 0.8656], ["O", 0.9823, 0.9928, 0.665], ["O", 0.3729, 0.1763, 0.9611], ["O", 0.8267, 0.074, 0.7695], ["O", 0.3343, 0.1793, 0.8236], ["O", 0.1235, 0.1812, 0.7224], ["Lu", 0.2055, 0.5055, 0.8875], ["O", 0.6625, 0.6996, 0.9134], ["Lu", 0.4401, 0.1389, 0.8632], ["O", 0.7232, 0.2847, 0.768], ["Lu", 0.6615, 0.471, 0.6914], ["O", 0.6093, 0.8987, 0.8143], ["O", 0.3035, 0.6509, 0.8156], ["Lu", 0.9767, 0.1449, 0.6896], ["O", 0.1566, 0.6645, 0.91], ["Si", 0.7076, 0.1067, 0.8835], ["O", 0.5646, 0.5295, 0.9615], ["O", 0.4877, 0.4626, 0.6675], ["Lu", 0.1992, 0.5416, 0.6928], ["Lu", 0.1079, 0.6536, 0.8151], ["O", 0.9303, 0.6497, 0.7808], ["O", 0.9961, 0.9721, 0.8516], ["Lu", 0.5086, 0.616, 0.7289], ["Si", 0.0378, 0.2473, 0.938], ["O", 0.7052, 0.6362, 0.72], ["O", 0.38, 0.7218, 0.723], ["O", 0.0516, 0.4755, 0.7844], ["O", 0.022, 0.8752, 0.7281], ["Si", 0.626, 0.3868, 0.8301], ["O", 0.5952, 0.7023, 0.8462], ["O", 0.3002, 0.4609, 0.718], ["O", 0.6527, 0.2942, 0.9593], ["O", 0.8097, 0.3787, 0.7098], ["Lu", 0.5333, 0.161, 0.7418], ["Lu", 0.581, 0.8609, 0.9168], ["O", 0.1766, 0.3146, 0.9601], ["O", 0.6277, 0.8105, 0.7543], ["O", 0.8444, 0.9781, 0.7206], ["O", 0.4785, 0.1867, 0.9119], ["Si", 0.5036, 0.1606, 0.9455], ["Lu", 0.5075, 0.8718, 0.6908], ["O", 0.8971, 0.1986, 0.9592], ["O", 0.0964, 0.5929, 0.7279], ["O", 0.8362, 0.7107, 0.9601]]}, "definitions": "The barrier for holes is the channel's valence edge less the insulator's, and that for electrons is the insulator's conduction edge less the channel's. By our own rule, the glass's valence edge passes over one filled level for every 20 anions, which in oxides usually puts it 0.2 to 0.7 eV under the highest, and with nitrogen can put it further. Its conduction edge passes over up to as many empty levels that are spread over fewer than ten atoms.", "run_times": ["r²SCAN and HSE06 on the channel's crystal (4 atoms): 11 s on 16 vCPUs (Intel Xeon).", "melt, quench and vibrations of the glass with PET-MAD, 6 runs (106 atoms): 915 to 2,769 s each on 4 vCPUs (AMD EPYC, Intel Xeon).", "r²SCAN relaxation of the glass in the DFT code, 6 runs (106 atoms): 252 to 762 s each on 16 vCPUs (AMD EPYC, Intel Xeon).", "levels of the glass in the DFT code, once with HSE06 and twice with dielectric-dependent PBE0, 6 runs (106 atoms): 599 to 794 s each on 16 vCPUs (Intel Xeon).", "melt and quench of the insulator on the channel with PET-MAD, 10 runs (283 atoms): 1,210 to 1,611 s each on 16 vCPUs (AMD EPYC).", "r²SCAN relaxation of the stack in the DFT code, 10 runs (373 atoms): 487 to 1,482 s each on 16 vCPUs (AMD EPYC, Intel Xeon)."]}